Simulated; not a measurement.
{"formula": "Mg(ClO4)2·2H2O", "space_group": "C2/m", "property": "spin–orbit splittings at the band edges", "method": {"name": "r²SCAN with spin–orbit coupling", "program": "dft", "known_error": "In our tests on 11 semiconductors with no atom heavier than tellurium, r²SCAN's split-off energies were typically 5% under the measured ones (in Carrier and Wei, arXiv:cond-mat/0403409), while its gaps are usually too narrow, and its spin splittings have had only one test against measurement (Sakano et al., arXiv:1205.3005)."}, "notes": ["The bands, and so the gap, were made self-consistent with spin–orbit coupling, with no atom moved.", "The crystal has an inversion, which with time reversal keeps every level twofold, so no band's spins are split.", "Coordinates of k are in the reciprocal axes of the conventional cell.", "The remaining notes are on the crystal's structure and ground state.", "The gap in r²SCAN+rVV10 is typically 20 to 30% too narrow, by our tests."], "structure": {"cell": {"a": 13.952, "b": 5.232, "c": 5.235, "beta": 108.27}, "sites": [["Mg", "2a", 0, 0, 0], ["H", "8j", 0.1539, 0.1484, 0.8249], ["Cl", "4i", 0.3754, 0, 0.6743], ["O", "4i", 0.1207, 0, 0.8675], ["O", "4i", 0.3244, 0, 0.8736], ["O", "4i", 0.3062, 0, 0.4061], ["O", "8j", 0.0598, 0.2756, 0.2922]], "relaxed_in": "r²SCAN+rVV10", "starting_structure": "a calculated one from the Materials Project"}, "values": {"r²SCAN_gap_without_the_coupling_eV": 6.52, "r²SCAN_gap_with_the_coupling_eV": 6.52, "valence_top_at": "near k = (0.33, 0, 0.42)", "conduction_bottom_at": "Γ", "valence_spin_splitting_meV": 0, "valence_spin_splitting_coefficient_α_eV_Å": 0, "conduction_spin_splitting_meV": 0, "conduction_spin_splitting_coefficient_α_eV_Å": 0}, "ground_state": {"method": "r²SCAN+rVV10", "program": "dft", "energy_above_hull_meV_per_atom": 47, "magnetic_order": "none"}, "notes_on_the_results": {"notes": ["Without the coupling, neither edge is a threefold level that lies clear of the other bands, so no split-off energy is given."]}, "run_times": {"this_property": ["r²SCAN single point (17 atoms, 60 k-points): 9 s on 4 vCPUs (AMD EPYC).", "r²SCAN single point (17 atoms, 200 k-points): 8 s on 16 vCPUs (AMD EPYC).", "r²SCAN single point with band energies (17 atoms, 60 k-points, bands at 115 k-points): 7 s on 16 vCPUs (AMD EPYC).", "r²SCAN single point with band energies (17 atoms, 60 k-points, bands at 21 k-points): 11 s on 4 vCPUs (AMD EPYC).", "r²SCAN+SOC single point with band energies (17 atoms, 60 k-points, with a search for the band edges over many further k-points): 11 s on 16 vCPUs (AMD EPYC).", "Together these used 8.3 vCPU-minutes."]}}